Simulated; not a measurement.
{"formula": "Ag2SbTeSe4", "space_group": "C2/c", "property": "orbital make-up of the electronic states", "method": {"name": "r²SCAN, with Löwdin's projections of the states", "program": "our DFT code", "known_error": "In our tests on 61 crystals, our DFT code and VASP agreed within 0.05 eV on a centre and 1 point on a share nine times in ten, but another choice of orbitals often changes a share by 10 to 60% of itself, and typically moves a centre by 0.1 eV, or by 0.3 for an early metal's d and 0.7 for a metal's p."}, "notes": ["Our DFT code projects the states on free atoms' orbitals, made orthogonal by Löwdin's method, and our own script averages over energy, so counts and shares are approximate.", "A shell's centre is the mean energy of the middle 80% of its filled states, over all its element's atoms, and its marks are the means around their 10% and 90% points. Its count includes its share of the bonds, so a formally empty shell has one too.", "Energies are from the Fermi level, and states are counted down to −12 eV, or −17 for Sb 5s, Sb 5p, Te 5s, Te 5p and Se 4p. A shell may have gaps between its marks, so its centre is a mean and needn't be a level. Weight in a distant band can pull a mark far out, and the centre too.", "Densities of states are of both spins, and are converged to about 5%, except beside narrow peaks and in dips. Those at the Fermi level are averaged over about 0.1 eV, so beside a steep edge they take in its tail.", "The rest of the states lies in shells that aren't named, such as most elements' outer s, or in no orbital, as between the atoms. Most metals' empty p shells aren't projected on, so their neighbours' counts and shares take in part of that weight.", "These states are calculated without spin–orbit coupling, which would split Sb 5p, Se 4p and Te 5p."], "structure": {"cell": {"a": 11.441, "b": 11.313, "c": 8.157, "beta": 132.65}, "sites": [["Ag", "4a", 0, 0, 0], ["Ag", "4c", 0.25, 0.25, 0], ["Sb", "4b", 0, 0.5, 0], ["Te", "4d", 0.25, 0.25, 0.5], ["Se", "8f", 0.0365, 0.2457, 0.561], ["Se", "8f", 0.2461, 0.4982, 0.4844]], "relaxed_in": "r²SCAN", "starting_structure": "a calculated one from the Alexandria database"}, "values": {"filled_shells": {"Ag 4d": {"electrons_per_atom": 9.8, "centre_eV": -4.02, "lower_mark_eV": -5.0, "upper_mark_eV": -2.7}, "Sb 5s": {"electrons_per_atom": 1.9, "centre_eV": -8.9, "lower_mark_eV": -12.6, "upper_mark_eV": -2.0}, "Sb 5p": {"electrons_per_atom": 2.4, "centre_eV": null, "lower_mark_eV": null, "upper_mark_eV": -1.9}, "Te 5s": {"electrons_per_atom": 2.0, "centre_eV": -11.23, "lower_mark_eV": -14.5, "upper_mark_eV": -4.7}, "Te 5p": {"electrons_per_atom": 3.6, "centre_eV": -3.54, "lower_mark_eV": null, "upper_mark_eV": -0.5}, "Se 4p": {"electrons_per_atom": 4.5, "centre_eV": -3.3, "lower_mark_eV": -6.0, "upper_mark_eV": -0.9}}, "states_at_the_fermi_level_per_eV_per_atom": 0.36, "mean_states_per_eV_per_atom_in_ranges_from_the_fermi_level": {"−1.5 to 0 eV": 0.48, "−0.3 to 0 eV": 0.37, "0 to 0.3 eV": 0.29, "0 to 1.5 eV": 0.28}, "shares_at_the_fermi_level_percent": {"Se 4p": 46, "Te 5p": 33, "Ag 4d": 6, "Sb 5p": 3, "Sb 5s": 3, "Te 5s": 1, "the rest": 9}, "states_at_the_fermi_level_per_eV_per_atom_of_its_element": {"Ag 4d": 0.085, "Sb 5s": 0.075, "Sb 5p": 0.076, "Te 5s": 0.023, "Te 5p": 0.96, "Se 4p": 0.34}}, "ground_state": {"method": "r²SCAN", "program": "our DFT code", "energy_above_hull_meV_per_atom": 62, "magnetic_order": "none"}, "notes_on_the_results": {"notes": ["Part of Sb 5p lies far down, among the s bands, which pull its lower mark down to −11.1 eV, and can pull its centre too, which comes out at −4.49 eV, so neither is given as a value.", "Part of Te 5p lies far down, among the s bands, which pull its lower mark down to −8.1 eV, so that isn't given as a value.", "Within 1.5 eV of the Fermi level the density of states, per eV and atom and averaged over about 0.1 eV, is highest (0.64) at the upper end of that range. Within 1.5 eV of the Fermi level it is lowest (0.078) at +0.60 eV."]}, "run_times": {"this_property": ["Our DFT code, r²SCAN single point with density of states (16 atoms, 6×6×6 k-mesh, 1,100-point k-mesh for the density of states): 73 s on 16 vCPUs (AMD EPYC)."]}}